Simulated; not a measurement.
{"formula": "Hf2CuGe2", "space_group": "C2/m", "property": "electric field gradients and quadrupole couplings", "method": {"name": "r²SCAN", "program": "dft", "known_error": "In our tests on 74 crystals, 83 quadrupole couplings of various elements lay typically 10% from the measured ones, and within 25% four times in five, though small ones can be far off."}, "notes": ["The gradients are for atoms at rest. Vzz is the tensor's principal value of largest size. A coupling is the size of eQVzz/h, for the isotope's tabulated quadrupole moment Q (Stone, IAEA, INDC(NDS)-0833, 2021). A site's number counts its element's sites in the structure's order.", "Spin–orbit coupling is left out, which can move the gradients at and beside Hf. In our tests it moved some heavy elements' by next to nothing, and Bi's in Bi₂Se₃ by over half."], "values": {"sites": {"Hf1": {"Vzz_1e21_V_per_m2": -8.13, "asymmetry": 0.23, "isotope": "177Hf", "quadrupole_coupling_size_MHz": 662, "highest_NQR_line_MHz": 141}, "Hf2": {"Vzz_1e21_V_per_m2": -2.62, "asymmetry": 0.32, "isotope": "177Hf", "quadrupole_coupling_size_MHz": 214, "highest_NQR_line_MHz": 45.3}, "Cu": {"Vzz_1e21_V_per_m2": -1.84, "asymmetry": 0.73, "Vzz_axis": "at 72° to its shortest bond (to Ge)", "isotope": "63Cu", "quadrupole_coupling_size_MHz": 9.8, "highest_NQR_line_MHz": 5.32}, "Ge1": {"Vzz_1e21_V_per_m2": 10.2, "asymmetry": 0.0, "isotope": "73Ge", "quadrupole_coupling_size_MHz": 48.4, "highest_NQR_line_MHz": 8.06}, "Ge2": {"Vzz_1e21_V_per_m2": 6.36, "asymmetry": 0.47, "isotope": "73Ge", "quadrupole_coupling_size_MHz": 30.2, "highest_NQR_line_MHz": 4.94}}}, "structure": {"cell": {"a": 10.088, "b": 3.846, "c": 9.663, "beta": 117}, "sites": [["Hf", "4i", 0.0113, 0, 0.1766], ["Hf", "4i", 0.193, 0, 0.6082], ["Cu", "4i", 0.2951, 0, 0.1637], ["Ge", "4i", 0.3536, 0, 0.9364], ["Ge", "4i", 0.4667, 0, 0.6114]], "relaxed_in": "r²SCAN", "starting_structure": "a calculated one from the Alexandria database"}, "ground_state": {"method": "r²SCAN", "program": "dft", "energy_above_hull_meV_per_atom": 21, "magnetic_order": "none"}, "notes_on_the_results": {"notes": ["By Löwdin's projections, Cu's d orbitals hold 9.66 electrons, and dxy + dx²−y² − (dxz + dyz)/2 − dz² is −0.01, with z along the axis of Vzz. These counts move charge from anions to cations, so they compare only between sites with like neighbours, and to about 0.03 electron. A positive imbalance makes Vzz more positive, but uneven p orbitals, which aren't counted, often outweigh it.", "At Hf1, Hf2, Ge1 and Ge2, a coarser mesh of k-points may change the gradient by up to a quarter, or by 0.04 × 10²¹ V/m² where it is small."]}, "run_times": {"this_property": ["r²SCAN single point with electric field gradients, 2 runs (10 atoms): 33 s (1,200 k-points) and 63 s (2,688 k-points) on 16 vCPUs (AMD EPYC).", "r²SCAN single point (10 atoms, 540 k-points): 25 s on 16 vCPUs (AMD EPYC).", "Together these used 32 vCPU-minutes."]}}